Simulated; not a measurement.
{"formula": "Ag4CdGe2S7", "space_group": "Cc", "property": "surface energy and band edges", "of": {"face": "(1 0 0)", "terminations": ["S, with Cd at 0.22 Å beneath it as cut", "Ag, with S at 0.81 Å beneath it as cut"]}, "method": {"name": "r²SCAN on a slab", "program": "dft"}, "notes": ["The cut breaks 8.3 Ag–S (2.54 to 2.70 Å) and 2.8 Cd–S (2.54 Å) bonds per nm², for the two new faces together.", "The slab's two sides differ, so its energy and stress are their means, and any pair of numbers is in the order of the terminations.", "The slab is bare and stoichiometric. A learned potential (PET-OMat) chose its cut.", "The remaining notes are on the crystal's structure and ground state.", "r²SCAN puts Cu's and Ag's filled d levels too high, so such a compound's gap is typically 0.6 to 1.1 eV too narrow, and can close."], "caution": "Some of these results are doubtful; see the notes after them.", "values": {"mean_surface_energy_J_per_m2": null, "ionisation_energy_eV": null, "electron_affinity_eV": null}, "structure": {"cell": {"a": 17.568, "b": 6.834, "c": 10.588, "beta": 93.36}, "sites": [["Ag", "4a", 0, 0.1178, 0], ["Ag", "4a", 0.0683, 0.2998, 0.3547], ["Ag", "4a", 0.2182, 0.3148, 0.0744], ["Ag", "4a", 0.2752, 0.1703, 0.4543], ["Cd", "4a", 0.4275, 0.1697, 0.1657], ["Ge", "4a", 0.138, 0.1799, 0.711], ["Ge", "4a", 0.349, 0.3279, 0.7849], ["S", "4a", 0.046, 0.3245, 0.8143], ["S", "4a", 0.1098, 0.1252, 0.1656], ["S", "4a", 0.1636, 0.3421, 0.5412], ["S", "4a", 0.2445, 0.1722, 0.8571], ["S", "4a", 0.3185, 0.3591, 0.2557], ["S", "4a", 0.3895, 0.1852, 0.6127], ["S", "4a", 0.4398, 0.2917, 0.9379]], "relaxed_in": "r²SCAN", "starting_structure": "a calculated one from the Materials Project", "slab": {"atoms": 84, "thickness_A": 26.3, "surface_cell": {"a": 6.83, "b": 10.59, "gamma": 90.0}}}, "ground_state": {"method": "r²SCAN", "program": "dft", "energy_above_hull_meV_per_atom": 4, "magnetic_order": "none"}, "notes_on_the_results": {"notes": ["As cut, the slab seems to have an electric field inside, from a polar cut or from charge that passes between its sides, and it wasn't relaxed. Another termination of this face needn't have one. Such a field tilts a slab's levels, and makes its energy depend on its thickness. So its figures are unreliable, and none is given as a value."], "on_the_method": {"known_error": "None applies, since it gives no value."}}, "run_times": {"this_property": ["The learned potential PET-OMat, first guess at the structure, which DFT may not use (28 atoms): 10 s on 4 vCPUs (AMD EPYC).", "The learned potential PET-OMat, screening and relaxations of candidate slabs, 7 runs: from 94 s (at most 128 atoms, 1 face) to 12 min (at most 128 atoms, 17 faces) on 16 vCPUs, summing to 29 min.", "r²SCAN single point, 37 runs: from 17 s (28 atoms, 36 k-points) to 15 min (168 atoms, 18 k-points, cell with vacuum) on 16 vCPUs (AMD EPYC), summing to 2.3 h.", "r²SCAN single point, 4 runs (28 atoms): from 32 s (18 k-points) to 46 s (24 k-points) on 4 vCPUs (AMD EPYC), summing to 2.8 min.", "r²SCAN relaxation in a fixed cell, 3 runs (cell with vacuum): from 2.0 min (84 atoms, 3 k-points, 9 steps) to 10 min (140 atoms, 12 k-points, 6 steps) on 16 vCPUs (AMD EPYC), summing to 23 min.", "r²SCAN single point with band energies, 2 runs: 20 s (28 atoms, 30 k-points, bands at 1 k-point) and 15 min (140 atoms, 24 k-points, bands at 11 k-points, cell with vacuum) on 16 vCPUs (AMD EPYC).", "r²SCAN single point with band energies (28 atoms, 15 k-points, bands at 1 k-point): 30 s on 4 vCPUs (AMD EPYC).", "HSE06 single point with band energies (28 atoms, 30 k-points, bands at 2 k-points): 93 s on 32 vCPUs (AMD EPYC).", "HSE06 single point (84 atoms, 6 k-points, cell with vacuum): 2.3 h on 32 vCPUs (Intel Xeon).", "Together these used 128 vCPU-hours.", "These runs were for 11 cuts of its faces together."]}}